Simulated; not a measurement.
{"formula": "Sc4As3Se", "space_group": "Cmmm", "property": "surface energy and work function", "of": {"face": "(2 0 1)", "termination": "Sc4As3Se, with Sc4As3Se at 2.74 Å beneath it as cut"}, "method": {"name": "r²SCAN on a slab", "program": "dft", "known_error": "In our r²SCAN tests, work functions were 0.2 eV too low on average and up to 0.7 (37 faces of 16 crystals), and five elements' mean surface energies within 21% of measurement; compounds' are untested."}, "notes": ["The surface stress is rough: in our test on one face of a metal, it went from 0.8 to 1.9 N/m with the mesh and the thickness.", "The cut breaks 10.0 Sc–As (2.69 to 2.74 Å) and 3.3 Sc–Se (2.78 Å) bonds per nm², for the two new faces together.", "The slab is bare and stoichiometric. A learned potential (PET-OMat) chose its cut and starting positions, from which r²SCAN relaxed it. A reconstruction may have been missed, and no other thickness was tried."], "values": {"surface_energy_J_per_m2": 0.67, "work_function_eV": 3.66, "tensile_surface_stress_averaged_over_directions_N_per_m": 1.7, "outer_atoms_move_out_from_slab_middle_A": {"Sc": -0.15, "As": 0.11, "Se": 0.09}}, "structure": {"cell": {"a": 7.749, "b": 10.932, "c": 3.865}, "sites": [["Sc", "4g", 0.2578, 0, 0], ["Sc", "4j", 0, 0.2533, 0.5], ["As", "2c", 0.5, 0, 0.5], ["As", "4e", 0.25, 0.25, 0], ["Se", "2d", 0, 0, 0.5]], "relaxed_in": "r²SCAN", "starting_structure": "a calculated one from the Alexandria database", "slab": {"atoms": 32, "thickness_A": 10.9, "surface_cell": {"a": 7.73, "b": 7.73, "gamma": 89.9}}}, "ground_state": {"method": "r²SCAN", "program": "dft", "energy_above_hull_meV_per_atom": 1, "magnetic_order": "none"}, "run_times": {"this_property": ["The learned potential PET-OMat, first guess at the structure, which DFT may not use (8 atoms): 8 s on 4 vCPUs (AMD EPYC).", "The learned potential PET-OMat, screening and relaxations of candidate slabs, 3 runs (at most 112 atoms): from 18 s (1 face) to 85 s (13 faces) on 16 vCPUs (Intel Xeon), summing to 2.2 min.", "r²SCAN relaxation in a fixed cell, 2 runs (cell with vacuum, 4 steps): 82 s (24 atoms, 50 k-points) and 2.4 min (32 atoms, 25 k-points) on 4 vCPUs (Intel Xeon).", "r²SCAN single point, 4 runs: from 21 s (8 atoms, 1,176 k-points) to 3.3 min (24 atoms, 98 k-points, cell with vacuum) on 4 vCPUs, summing to 5.9 min.", "r²SCAN relaxation in a fixed cell (32 atoms, 30 k-points, cell with vacuum, 4 steps): 48 s on 16 vCPUs (AMD EPYC).", "r²SCAN single point, 2 runs: 35 s (16 atoms, 693 k-points) and 45 s (32 atoms, 63 k-points, cell with vacuum) on 16 vCPUs (AMD EPYC).", "Together these used 1.8 vCPU-hours.", "These runs were for 3 cuts of its faces together."]}}